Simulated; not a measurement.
{"material": "amorphous Pr₀.₆Zr₀.₄O₁.₀₃N₀.₄₄ on 4H-SiC", "family": "amorphous insulators on GaN and silicon carbide", "design": {"channel": "4H-SiC", "host": "Pr", "guest": "Zr", "share": 0.4, "nitrogen": 0.3}, "what": "one periodic stack of amorphous Pr₀.₆Zr₀.₄O₁.₀₃N₀.₄₄ and 4H-SiC(0001), with two interfaces", "formula": "Pr22Zr15C120H24N20O45Si120", "method": "Quenched from the melt with the learned potential PET-MAD, and partly relaxed in r²SCAN (our DFT code) with the channel's inner planes held. The barriers use this stack's line-up, HSE06 edges for the channel, and dielectric-dependent PBE0 edges for the vibrating glass. The channel is two mirrored halves, whose backs are capped with hydrogen and face each other across a gap.", "check_against_measurements": {"summary": "Barriers for holes were compared with 18 photoemission values from three groups, mostly of simple oxides on GaN. A change of insulator within one group's values was 0.63 eV off, against 1.03 eV for predicting no change, but among the metal oxides alone it was hardly better than predicting no change. Barriers for electrons failed the same check (1.6 eV off, no better than no change), and oxynitrides, the interface's own dipole and the other properties are unchecked.", "properties": {"barrier for holes": {"bar": "missed, with an error in a change of 0.63 eV, where 0.5 was allowed and predicting no change gives 1.03", "least_change_taken_as_resolved": "0.65 eV"}}, "failed": {"barrier for electrons": "an error in a change of 1.63 eV, against a bar of 0.50 and 1.60 for predicting no change"}}, "known_limit": "Against 12 measured cases on GaN and SiC, ten of this method's conduction edges were within about 0.8 eV, as often high as low. MgO's was about 3 eV too low, and that of an oxide of Al and Ti 1.5 eV too high. So a change in the barrier for electrons between insulators was no better than predicting none. Where our DFT code holds a lanthanide's 4f shell in the core, it uses pslibrary's PAW files with an added f projector. That projector was set by agreement with VASP, so a repeat in VASP isn't wholly independent.", "caveats": ["The learned potential treated Pr as La. DFT has Pr with its 4f shell in the core, so the edges leave out any 4f levels.", "By our own rule, a cell is partly crystallised if its cations' strongest Bragg peak is over half a perfect crystal's. Glassy ones have 0.15 to 0.4 of it, and some lie between.", "The hybrid's gaps of these glasses can miss those of real films by about 2 eV either way. Silica's is 9.9 eV against a measured 8.9 (Afanas'ev and Stesmans, 2000), and MgO's barriers on GaN are 2.3 eV for holes and 0.1 for electrons, against a measured 1.2 and 2.8 (Supardan and colleagues, 2019)."], "quench_ps": 13.8, "partly_crystallised": false, "strongest_bragg_peak_of_the_cations": 0.33, "barriers_ev": {"electrons": -0.654, "holes": 1.234}, "r2scan_gap_at_one_k_point_ev": 1.099, "largest_force_left_ev_angstrom": 0.201, "structure_from_learned_potential": {"lattice_angstrom": [[9.228, 5.328, 0.0], [-9.228, 5.328, 0.0], [0.0, 0.0, 46.76]], "sites_fractional": [["Si", 0.9997, 0.5071, 0.5861], ["Si", 0.1695, 0.8377, 0.586], ["Si", 0.9998, 0.0057, 0.5901], ["Si", 0.1601, 0.3426, 0.5887], ["Si", 0.3333, 0.6661, 0.5789], ["Si", 0.3349, 0.169, 0.586], ["Si", 0.4966, 0.4994, 0.5866], ["Si", 0.663, 0.8325, 0.5858], ["Si", 0.4965, 0.9996, 0.5847], ["Si", 0.6682, 0.3387, 0.5885], ["Si", 0.8347, 0.6708, 0.5866], ["Si", 0.8288, 0.1656, 0.5863], ["C", 0.1669, 0.67, 0.5715], ["C", 0.3322, 0.002, 0.5717], ["C", 0.1657, 0.1725, 0.5747], ["C", 0.331, 0.4982, 0.5717], ["C", 0.5001, 0.8351, 0.571], ["C", 0.5012, 0.3353, 0.5728], ["C", 0.6652, 0.6671, 0.5729], ["C", 0.8321, 0.0002, 0.5732], ["C", 0.6642, 0.1689, 0.5732], ["C", 0.8328, 0.5037, 0.5727], ["C", 0.0018, 0.8386, 0.574], ["C", 0.9943, 0.3357, 0.5729], ["Si", 0.1662, 0.6671, 0.5313], ["Si", 0.3328, 0.0007, 0.5319], ["Si", 0.1658, 0.1676, 0.5336], ["Si", 0.3328, 0.4986, 0.5316], ["Si", 0.5006, 0.8339, 0.531], ["Si", 0.5006, 0.3337, 0.5327], ["Si", 0.6668, 0.6665, 0.5325], ["Si", 0.8339, 0.0001, 0.5328], ["Si", 0.6664, 0.1679, 0.5327], ["Si", 0.8326, 0.5001, 0.5326], ["Si", 0.0003, 0.835, 0.5331], ["Si", 0.9988, 0.3332, 0.5327], ["C", 0.1667, 0.5, 0.5189], ["C", 0.3333, 0.8333, 0.5189], ["C", 0.1667, 1.0, 0.5189], ["C", 0.3333, 0.3333, 0.5189], ["C", 0.5, 0.6667, 0.5189], ["C", 0.5, 0.1667, 0.5189], ["C", 0.6667, 0.5, 0.5189], ["C", 0.8333, 0.8333, 0.5189], ["C", 0.6667, 1.0, 0.5189], ["C", 0.8333, 0.3333, 0.5189], ["C", 0.0, 0.6667, 0.5189], ["C", 0.0, 0.1667, 0.5189], ["Si", 0.1667, 0.5, 0.4784], ["Si", 0.3333, 0.8333, 0.4784], ["Si", 0.1667, 1.0, 0.4784], ["Si", 0.3333, 0.3333, 0.4784], ["Si", 0.5, 0.6667, 0.4784], ["Si", 0.5, 0.1667, 0.4784], ["Si", 0.6667, 0.5, 0.4784], ["Si", 0.8333, 0.8333, 0.4784], ["Si", 0.6667, 1.0, 0.4784], ["Si", 0.8333, 0.3333, 0.4784], ["Si", 0.0, 0.6667, 0.4784], ["Si", 0.0, 0.1667, 0.4784], ["C", 0.1667, 0.6667, 0.4649], ["C", 0.3333, 0.0, 0.4649], ["C", 0.1667, 0.1667, 0.4649], ["C", 0.3333, 0.5, 0.4649], ["C", 0.5, 0.8333, 0.4649], ["C", 0.5, 0.3333, 0.4649], ["C", 0.6667, 0.6667, 0.4649], ["C", 0.8333, 0.0, 0.4649], ["C", 0.6667, 0.1667, 0.4649], ["C", 0.8333, 0.5, 0.4649], ["C", 0.0, 0.8333, 0.4649], ["C", 0.0, 0.3333, 0.4649], ["Si", 0.1667, 0.6667, 0.4245], ["Si", 0.3333, 0.0, 0.4245], ["Si", 0.1667, 0.1667, 0.4245], ["Si", 0.3333, 0.5, 0.4245], ["Si", 0.5, 0.8333, 0.4245], ["Si", 0.5, 0.3333, 0.4245], ["Si", 0.6667, 0.6667, 0.4245], ["Si", 0.8333, 0.0, 0.4245], ["Si", 0.6667, 0.1667, 0.4245], ["Si", 0.8333, 0.5, 0.4245], ["Si", 0.0, 0.8333, 0.4245], ["Si", 0.0, 0.3333, 0.4245], ["C", 1.0, 0.5, 0.4112], ["C", 0.1667, 0.8333, 0.4112], ["C", 0.0, 0.0, 0.4112], ["C", 0.1667, 0.3333, 0.4112], ["C", 0.3333, 0.6667, 0.4112], ["C", 0.3333, 0.1667, 0.4112], ["C", 0.5, 0.5, 0.4112], ["C", 0.6667, 0.8333, 0.4112], ["C", 0.5, 1.0, 0.4112], ["C", 0.6667, 0.3333, 0.4112], ["C", 0.8333, 0.6667, 0.4112], ["C", 0.8333, 0.1667, 0.4112], ["Si", 1.0, 0.5, 0.3707], ["Si", 0.1667, 0.8333, 0.3707], ["Si", 0.0, 0.0, 0.3707], ["Si", 0.1667, 0.3333, 0.3707], ["Si", 0.3333, 0.6667, 0.3707], ["Si", 0.3333, 0.1667, 0.3707], ["Si", 0.5, 0.5, 0.3707], ["Si", 0.6667, 0.8333, 0.3707], ["Si", 0.5, 1.0, 0.3707], ["Si", 0.6667, 0.3333, 0.3707], ["Si", 0.8333, 0.6667, 0.3707], ["Si", 0.8333, 0.1667, 0.3707], ["C", 0.1667, 0.6667, 0.3572], ["C", 0.3333, 0.0, 0.3572], ["C", 0.1667, 0.1667, 0.3572], ["C", 0.3333, 0.5, 0.3572], ["C", 0.5, 0.8333, 0.3572], ["C", 0.5, 0.3333, 0.3572], ["C", 0.6667, 0.6667, 0.3572], ["C", 0.8333, 0.0, 0.3572], ["C", 0.6667, 0.1667, 0.3572], ["C", 0.8333, 0.5, 0.3572], ["C", 0.0, 0.8333, 0.3572], ["C", 0.0, 0.3333, 0.3572], ["H", 0.1667, 0.6667, 0.3343], ["H", 0.3333, 0.0, 0.3343], ["H", 0.1667, 0.1667, 0.3343], ["H", 0.3333, 0.5, 0.3343], ["H", 0.5, 0.8333, 0.3343], ["H", 0.5, 0.3333, 0.3343], ["H", 0.6667, 0.6667, 0.3343], ["H", 0.8333, 0.0, 0.3343], ["H", 0.6667, 0.1667, 0.3343], ["H", 0.8333, 0.5, 0.3343], ["H", 0.0, 0.8333, 0.3343], ["H", 0.0, 0.3333, 0.3343], ["Si", 0.0032, 0.5027, 0.0017], ["Si", 0.169, 0.833, 0.998], ["Si", 0.0062, 0.0051, 0.9982], ["Si", 0.1686, 0.3347, 0.9993], ["Si", 0.3403, 0.6672, 0.0007], ["Si", 0.3336, 0.1651, 0.9998], ["Si", 0.4996, 0.4999, 0.0012], ["Si", 0.6789, 0.8387, 0.9991], ["Si", 0.5031, 0.9928, 0.9966], ["Si", 0.66, 0.3273, 0.9986], ["Si", 0.8298, 0.6626, 0.9993], ["Si", 0.8349, 0.17, 0.0019], ["C", 0.1716, 0.6689, 0.013], ["C", 0.3367, 0.9983, 0.0117], ["C", 0.1695, 0.1684, 0.0133], ["C", 0.333, 0.4991, 0.0139], ["C", 0.5066, 0.833, 0.013], ["C", 0.4991, 0.3317, 0.0135], ["C", 0.6683, 0.6676, 0.0135], ["C", 0.8402, 0.0048, 0.0135], ["C", 0.664, 0.1635, 0.0127], ["C", 0.8313, 0.4965, 0.0129], ["C", 0.0004, 0.8325, 0.0117], ["C", 0.0029, 0.3357, 0.0139], ["Si", 0.1678, 0.6677, 0.0537], ["Si", 0.3341, 0.9995, 0.0529], ["Si", 0.167, 0.1668, 0.0536], ["Si", 0.3331, 0.4997, 0.0541], ["Si", 0.5015, 0.8338, 0.0534], ["Si", 0.4998, 0.3327, 0.0538], ["Si", 0.6671, 0.6673, 0.0538], ["Si", 0.8346, 0.0005, 0.0538], ["Si", 0.6653, 0.1657, 0.0534], ["Si", 0.8324, 0.4992, 0.0536], ["Si", 0.0001, 0.8335, 0.0529], ["Si", 0.0007, 0.3336, 0.0542], ["C", 0.1667, 0.5, 0.0672], ["C", 0.3333, 0.8333, 0.0672], ["C", 0.1667, 1.0, 0.0672], ["C", 0.3333, 0.3333, 0.0672], ["C", 0.5, 0.6667, 0.0672], ["C", 0.5, 0.1667, 0.0672], ["C", 0.6667, 0.5, 0.0672], ["C", 0.8333, 0.8333, 0.0672], ["C", 0.6667, 1.0, 0.0672], ["C", 0.8333, 0.3333, 0.0672], ["C", 0.0, 0.6667, 0.0672], ["C", 0.0, 0.1667, 0.0672], ["Si", 0.1667, 0.5, 0.1077], ["Si", 0.3333, 0.8333, 0.1077], ["Si", 0.1667, 1.0, 0.1077], ["Si", 0.3333, 0.3333, 0.1077], ["Si", 0.5, 0.6667, 0.1077], ["Si", 0.5, 0.1667, 0.1077], ["Si", 0.6667, 0.5, 0.1077], ["Si", 0.8333, 0.8333, 0.1077], ["Si", 0.6667, 1.0, 0.1077], ["Si", 0.8333, 0.3333, 0.1077], ["Si", 0.0, 0.6667, 0.1077], ["Si", 0.0, 0.1667, 0.1077], ["C", 0.1667, 0.6667, 0.1212], ["C", 0.3333, 0.0, 0.1212], ["C", 0.1667, 0.1667, 0.1212], ["C", 0.3333, 0.5, 0.1212], ["C", 0.5, 0.8333, 0.1212], ["C", 0.5, 0.3333, 0.1212], ["C", 0.6667, 0.6667, 0.1212], ["C", 0.8333, 0.0, 0.1212], ["C", 0.6667, 0.1667, 0.1212], ["C", 0.8333, 0.5, 0.1212], ["C", 0.0, 0.8333, 0.1212], ["C", 0.0, 0.3333, 0.1212], ["Si", 0.1667, 0.6667, 0.1615], ["Si", 0.3333, 0.0, 0.1615], ["Si", 0.1667, 0.1667, 0.1615], ["Si", 0.3333, 0.5, 0.1615], ["Si", 0.5, 0.8333, 0.1615], ["Si", 0.5, 0.3333, 0.1615], ["Si", 0.6667, 0.6667, 0.1615], ["Si", 0.8333, 0.0, 0.1615], ["Si", 0.6667, 0.1667, 0.1615], ["Si", 0.8333, 0.5, 0.1615], ["Si", 0.0, 0.8333, 0.1615], ["Si", 0.0, 0.3333, 0.1615], ["C", 1.0, 0.5, 0.1749], ["C", 0.1667, 0.8333, 0.1749], ["C", 0.0, 0.0, 0.1749], ["C", 0.1667, 0.3333, 0.1749], ["C", 0.3333, 0.6667, 0.1749], ["C", 0.3333, 0.1667, 0.1749], ["C", 0.5, 0.5, 0.1749], ["C", 0.6667, 0.8333, 0.1749], ["C", 0.5, 1.0, 0.1749], ["C", 0.6667, 0.3333, 0.1749], ["C", 0.8333, 0.6667, 0.1749], ["C", 0.8333, 0.1667, 0.1749], ["Si", 1.0, 0.5, 0.2154], ["Si", 0.1667, 0.8333, 0.2154], ["Si", 0.0, 0.0, 0.2154], ["Si", 0.1667, 0.3333, 0.2154], ["Si", 0.3333, 0.6667, 0.2154], ["Si", 0.3333, 0.1667, 0.2154], ["Si", 0.5, 0.5, 0.2154], ["Si", 0.6667, 0.8333, 0.2154], ["Si", 0.5, 1.0, 0.2154], ["Si", 0.6667, 0.3333, 0.2154], ["Si", 0.8333, 0.6667, 0.2154], ["Si", 0.8333, 0.1667, 0.2154], ["C", 0.1667, 0.6667, 0.2289], ["C", 0.3333, 0.0, 0.2289], ["C", 0.1667, 0.1667, 0.2289], ["C", 0.3333, 0.5, 0.2289], ["C", 0.5, 0.8333, 0.2289], ["C", 0.5, 0.3333, 0.2289], ["C", 0.6667, 0.6667, 0.2289], ["C", 0.8333, 0.0, 0.2289], ["C", 0.6667, 0.1667, 0.2289], ["C", 0.8333, 0.5, 0.2289], ["C", 0.0, 0.8333, 0.2289], ["C", 0.0, 0.3333, 0.2289], ["H", 0.1667, 0.6667, 0.2518], ["H", 0.3333, 0.0, 0.2518], ["H", 0.1667, 0.1667, 0.2518], ["H", 0.3333, 0.5, 0.2518], ["H", 0.5, 0.8333, 0.2518], ["H", 0.5, 0.3333, 0.2518], ["H", 0.6667, 0.6667, 0.2518], ["H", 0.8333, 0.0, 0.2518], ["H", 0.6667, 0.1667, 0.2518], ["H", 0.8333, 0.5, 0.2518], ["H", 0.0, 0.8333, 0.2518], ["H", 0.0, 0.3333, 0.2518], ["O", 0.5282, 0.3923, 0.6789], ["Zr", 0.7449, 0.2102, 0.7156], ["Zr", 0.6267, 0.4911, 0.9368], ["O", 0.3269, 0.1622, 0.9642], ["Pr", 0.5075, 0.1366, 0.6539], ["Pr", 0.1966, 0.7436, 0.8714], ["N", 0.02, 0.0227, 0.9611], ["Pr", 0.3816, 0.8747, 0.7908], ["O", 0.1662, 0.8271, 0.9629], ["O", 0.6963, 0.3856, 0.7591], ["O", 0.7987, 0.7168, 0.7931], ["Pr", 0.9346, 0.3574, 0.6523], ["N", 0.7084, 0.8598, 0.9624], ["N", 0.6476, 0.3193, 0.9613], ["O", 0.9785, 0.5649, 0.8429], ["N", 0.9905, 0.0055, 0.627], ["O", 0.8214, 0.1303, 0.845], ["O", 0.2605, 0.0376, 0.6787], ["N", 0.8297, 0.1629, 0.7513], ["N", 0.6749, 0.3507, 0.6255], ["Pr", 0.2813, 0.199, 0.7147], ["O", 0.4982, 0.4992, 0.9666], ["O", 0.446, 0.5986, 0.7894], ["Zr", 0.4505, 0.1868, 0.8459], ["O", 0.3689, 0.8677, 0.8394], ["N", 0.7889, 0.0995, 0.6845], ["O", 0.4814, 0.9769, 0.619], ["Zr", 0.5306, 0.8103, 0.9391], ["O", 0.2726, 0.2168, 0.8482], ["Pr", 0.4341, 0.0865, 0.928], ["O", 0.3318, 0.7179, 0.7414], ["O", 0.9443, 0.7121, 0.7353], ["Pr", 0.5999, 0.938, 0.8651], ["N", 0.4966, 0.1516, 0.8047], ["O", 0.8148, 0.6463, 0.9642], ["O", 0.0131, 0.5349, 0.6202], ["N", 0.2125, 0.3774, 0.7162], ["N", 0.3962, 0.3361, 0.7579], ["Pr", 0.7537, 0.4792, 0.8064], ["Zr", 0.3616, 0.5387, 0.7447], ["Zr", 0.6531, 0.5149, 0.6445], ["O", 0.5935, 0.6352, 0.9129], ["N", 0.8537, 0.4137, 0.7], ["Zr", 0.8359, 0.3651, 0.9425], ["O", 0.5276, 0.1573, 0.7199], ["O", 0.8975, 0.274, 0.9094], ["N", 0.1703, 0.3414, 0.9621], ["O", 0.5553, 0.1355, 0.8768], ["O", 0.8393, 0.187, 0.9663], ["O", 0.5919, 0.7207, 0.8463], ["Pr", 0.7791, 0.9047, 0.7176], ["O", 0.1829, 0.8318, 0.6207], ["O", 0.345, 0.1637, 0.6208], ["Zr", 0.209, 0.2189, 0.9368], ["O", 0.6864, 0.9568, 0.9102], ["Zr", 0.0854, 0.5115, 0.8081], ["Pr", 0.1859, 0.5235, 0.932], ["N", 0.1583, 0.4417, 0.7722], ["Zr", 0.0467, 0.2383, 0.7506], ["Pr", 0.0316, 0.839, 0.6573], ["O", 0.5809, 0.6608, 0.7312], ["Pr", 0.9978, 0.8195, 0.9334], ["Zr", 0.8005, 0.9692, 0.6474], ["Pr", 0.0572, 0.5706, 0.728], ["Pr", 0.0372, 0.8818, 0.7713], ["O", 0.1619, 0.6984, 0.6832], ["Pr", 0.3396, 0.8977, 0.7115], ["O", 0.3523, 0.6644, 0.9651], ["N", 0.4859, 0.4914, 0.6228], ["Pr", 0.2759, 0.2953, 0.6493], ["O", 0.2946, 0.9989, 0.7565], ["O", 0.2042, 0.9086, 0.9006], ["O", 0.0232, 0.0757, 0.9088], ["O", 0.8342, 0.6726, 0.6217], ["O", 0.4661, 0.905, 0.6737], ["N", 0.5974, 0.3981, 0.8461], ["N", 0.8096, 0.8207, 0.6758], ["Zr", 0.4893, 0.2118, 0.7638], ["O", 0.3718, 0.7246, 0.9009], ["Zr", 0.8308, 0.1371, 0.8], ["Pr", 0.3222, 0.7373, 0.6427], ["O", 0.0072, 0.505, 0.9659], ["Pr", 0.7985, 0.37, 0.8725], ["Zr", 0.8581, 0.0492, 0.9395], ["Pr", 0.2813, 0.3417, 0.805], ["O", 0.043, 0.0486, 0.7342], ["O", 0.8192, 0.1562, 0.6214], ["O", 0.1263, 0.7047, 0.789], ["Zr", 0.631, 0.7389, 0.8056], ["O", 0.4453, 0.3215, 0.9146], ["O", 0.6439, 0.8309, 0.6204], ["Pr", 0.4555, 0.5013, 0.8776], ["O", 0.2214, 0.3686, 0.9024], ["N", 0.0189, 0.1411, 0.7927], ["N", 0.8133, 0.497, 0.9129], ["N", 0.1577, 0.3732, 0.6243], ["Pr", 0.052, 0.2104, 0.8694], ["O", 0.642, 0.9296, 0.7981], ["Pr", 0.6927, 0.5239, 0.7211], ["N", 0.5052, 0.9704, 0.9597], ["O", 0.1907, 0.457, 0.8371], ["O", 0.8797, 0.3491, 0.8036]]}, "structure_after_r2scan": {"lattice_angstrom": [[9.228, 5.328, 0.0], [-9.228, 5.328, 0.0], [0.0, 0.0, 46.76]], "sites_fractional": [["Si", 0.998, 0.5049, 0.5864], ["Si", 0.1708, 0.8372, 0.5858], ["Si", 0.9994, 0.0019, 0.5903], ["Si", 0.1599, 0.3414, 0.5894], ["Si", 0.3319, 0.6647, 0.5754], ["Si", 0.3338, 0.1688, 0.5869], ["Si", 0.4986, 0.4997, 0.5873], ["Si", 0.6615, 0.83, 0.5859], ["Si", 0.4965, 0.0011, 0.5849], ["Si", 0.669, 0.3379, 0.5893], ["Si", 0.8351, 0.6685, 0.586], ["Si", 0.8279, 0.1624, 0.587], ["C", 0.1661, 0.6681, 0.5716], ["C", 0.3323, 0.003, 0.5719], ["C", 0.165, 0.1714, 0.5754], ["C", 0.3316, 0.4978, 0.5724], ["C", 0.4986, 0.8344, 0.5713], ["C", 0.5007, 0.3347, 0.5735], ["C", 0.6655, 0.6665, 0.573], ["C", 0.8312, 0.9978, 0.5737], ["C", 0.6651, 0.1681, 0.5737], ["C", 0.8324, 0.5018, 0.5726], ["C", 0.0024, 0.8368, 0.5739], ["C", 0.994, 0.3338, 0.5737], ["Si", 0.1654, 0.6667, 0.5309], ["Si", 0.333, 0.0015, 0.5321], ["Si", 0.1655, 0.1672, 0.5338], ["Si", 0.333, 0.4978, 0.5314], ["Si", 0.5007, 0.8343, 0.5307], ["Si", 0.501, 0.3337, 0.5331], ["Si", 0.667, 0.6662, 0.5326], ["Si", 0.8339, 0.9995, 0.533], ["Si", 0.6665, 0.1681, 0.5329], ["Si", 0.8322, 0.4991, 0.5326], ["Si", 0.0006, 0.835, 0.533], ["Si", 0.998, 0.3323, 0.533], ["C", 0.1667, 0.5, 0.5189], ["C", 0.3333, 0.8333, 0.5189], ["C", 0.1667, 1.0, 0.5189], ["C", 0.3333, 0.3333, 0.5189], ["C", 0.5, 0.6667, 0.5189], ["C", 0.5, 0.1667, 0.5189], ["C", 0.6667, 0.5, 0.5189], ["C", 0.8333, 0.8333, 0.5189], ["C", 0.6667, 1.0, 0.5189], ["C", 0.8333, 0.3333, 0.5189], ["C", 0.0, 0.6667, 0.5189], ["C", 0.0, 0.1667, 0.5189], ["Si", 0.1667, 0.5, 0.4784], ["Si", 0.3333, 0.8333, 0.4784], ["Si", 0.1667, 1.0, 0.4784], ["Si", 0.3333, 0.3333, 0.4784], ["Si", 0.5, 0.6667, 0.4784], ["Si", 0.5, 0.1667, 0.4784], ["Si", 0.6667, 0.5, 0.4784], ["Si", 0.8333, 0.8333, 0.4784], ["Si", 0.6667, 1.0, 0.4784], ["Si", 0.8333, 0.3333, 0.4784], ["Si", 0.0, 0.6667, 0.4784], ["Si", 0.0, 0.1667, 0.4784], ["C", 0.1667, 0.6667, 0.4649], ["C", 0.3333, 0.0, 0.4649], ["C", 0.1667, 0.1667, 0.4649], ["C", 0.3333, 0.5, 0.4649], ["C", 0.5, 0.8333, 0.4649], ["C", 0.5, 0.3333, 0.4649], ["C", 0.6667, 0.6667, 0.4649], ["C", 0.8333, 0.0, 0.4649], ["C", 0.6667, 0.1667, 0.4649], ["C", 0.8333, 0.5, 0.4649], ["C", 0.0, 0.8333, 0.4649], ["C", 0.0, 0.3333, 0.4649], ["Si", 0.1667, 0.6667, 0.4245], ["Si", 0.3333, 0.0, 0.4245], ["Si", 0.1667, 0.1667, 0.4245], ["Si", 0.3333, 0.5, 0.4245], ["Si", 0.5, 0.8333, 0.4245], ["Si", 0.5, 0.3333, 0.4245], ["Si", 0.6667, 0.6667, 0.4245], ["Si", 0.8333, 0.0, 0.4245], ["Si", 0.6667, 0.1667, 0.4245], ["Si", 0.8333, 0.5, 0.4245], ["Si", 0.0, 0.8333, 0.4245], ["Si", 0.0, 0.3333, 0.4245], ["C", 1.0, 0.5, 0.4112], ["C", 0.1667, 0.8333, 0.4112], ["C", 0.0, 0.0, 0.4112], ["C", 0.1667, 0.3333, 0.4112], ["C", 0.3333, 0.6667, 0.4112], ["C", 0.3333, 0.1667, 0.4112], ["C", 0.5, 0.5, 0.4112], ["C", 0.6667, 0.8333, 0.4112], ["C", 0.5, 1.0, 0.4112], ["C", 0.6667, 0.3333, 0.4112], ["C", 0.8333, 0.6667, 0.4112], ["C", 0.8333, 0.1667, 0.4112], ["Si", 1.0, 0.5, 0.3707], ["Si", 0.1667, 0.8333, 0.3707], ["Si", 0.0, 0.0, 0.3707], ["Si", 0.1667, 0.3333, 0.3707], ["Si", 0.3333, 0.6667, 0.3707], ["Si", 0.3333, 0.1667, 0.3707], ["Si", 0.5, 0.5, 0.3707], ["Si", 0.6667, 0.8333, 0.3707], ["Si", 0.5, 1.0, 0.3707], ["Si", 0.6667, 0.3333, 0.3707], ["Si", 0.8333, 0.6667, 0.3707], ["Si", 0.8333, 0.1667, 0.3707], ["C", 0.1667, 0.6667, 0.3572], ["C", 0.3333, 0.0, 0.3572], ["C", 0.1667, 0.1667, 0.3572], ["C", 0.3333, 0.5, 0.3572], ["C", 0.5, 0.8333, 0.3572], ["C", 0.5, 0.3333, 0.3572], ["C", 0.6667, 0.6667, 0.3572], ["C", 0.8333, 0.0, 0.3572], ["C", 0.6667, 0.1667, 0.3572], ["C", 0.8333, 0.5, 0.3572], ["C", 0.0, 0.8333, 0.3572], ["C", 0.0, 0.3333, 0.3572], ["H", 0.1667, 0.6667, 0.3343], ["H", 0.3333, 0.0, 0.3343], ["H", 0.1667, 0.1667, 0.3343], ["H", 0.3333, 0.5, 0.3343], ["H", 0.5, 0.8333, 0.3343], ["H", 0.5, 0.3333, 0.3343], ["H", 0.6667, 0.6667, 0.3343], ["H", 0.8333, 0.0, 0.3343], ["H", 0.6667, 0.1667, 0.3343], ["H", 0.8333, 0.5, 0.3343], ["H", 0.0, 0.8333, 0.3343], ["H", 0.0, 0.3333, 0.3343], ["Si", 0.0024, 0.5009, 0.0015], ["Si", 0.1676, 0.8326, 0.9982], ["Si", 0.0038, 0.003, 0.9984], ["Si", 0.168, 0.3328, 0.9998], ["Si", 0.3374, 0.665, 0.0009], ["Si", 0.3328, 0.1639, 0.9999], ["Si", 0.4992, 0.4988, 0.001], ["Si", 0.6759, 0.8361, 0.9992], ["Si", 0.5013, 0.9931, 0.9972], ["Si", 0.6605, 0.3264, 0.999], ["Si", 0.8289, 0.661, 0.9993], ["Si", 0.8338, 0.1674, 0.002], ["C", 0.1698, 0.6678, 0.0129], ["C", 0.3353, 0.9978, 0.012], ["C", 0.1685, 0.1665, 0.0134], ["C", 0.3328, 0.4982, 0.014], ["C", 0.5042, 0.8316, 0.013], ["C", 0.4985, 0.3308, 0.0134], ["C", 0.6674, 0.6661, 0.0135], ["C", 0.838, 0.0025, 0.0137], ["C", 0.664, 0.1625, 0.013], ["C", 0.8316, 0.496, 0.0129], ["C", 0.9989, 0.8312, 0.0117], ["C", 0.0018, 0.334, 0.0139], ["Si", 0.1673, 0.6674, 0.0537], ["Si", 0.3339, 0.9994, 0.053], ["Si", 0.1668, 0.1665, 0.0536], ["Si", 0.3331, 0.4994, 0.054], ["Si", 0.5011, 0.8334, 0.0534], ["Si", 0.4997, 0.3325, 0.0537], ["Si", 0.6669, 0.667, 0.0537], ["Si", 0.8342, 0.0001, 0.0538], ["Si", 0.6652, 0.1654, 0.0535], ["Si", 0.8325, 0.499, 0.0535], ["Si", 0.9996, 0.8331, 0.0529], ["Si", 0.0006, 0.3334, 0.0541], ["C", 0.1667, 0.5, 0.0672], ["C", 0.3333, 0.8333, 0.0672], ["C", 0.1667, 1.0, 0.0672], ["C", 0.3333, 0.3333, 0.0672], ["C", 0.5, 0.6667, 0.0672], ["C", 0.5, 0.1667, 0.0672], ["C", 0.6667, 0.5, 0.0672], ["C", 0.8333, 0.8333, 0.0672], ["C", 0.6667, 1.0, 0.0672], ["C", 0.8333, 0.3333, 0.0672], ["C", 0.0, 0.6667, 0.0672], ["C", 0.0, 0.1667, 0.0672], ["Si", 0.1667, 0.5, 0.1077], ["Si", 0.3333, 0.8333, 0.1077], ["Si", 0.1667, 1.0, 0.1077], ["Si", 0.3333, 0.3333, 0.1077], ["Si", 0.5, 0.6667, 0.1077], ["Si", 0.5, 0.1667, 0.1077], ["Si", 0.6667, 0.5, 0.1077], ["Si", 0.8333, 0.8333, 0.1077], ["Si", 0.6667, 1.0, 0.1077], ["Si", 0.8333, 0.3333, 0.1077], ["Si", 0.0, 0.6667, 0.1077], ["Si", 0.0, 0.1667, 0.1077], ["C", 0.1667, 0.6667, 0.1212], ["C", 0.3333, 0.0, 0.1212], ["C", 0.1667, 0.1667, 0.1212], ["C", 0.3333, 0.5, 0.1212], ["C", 0.5, 0.8333, 0.1212], ["C", 0.5, 0.3333, 0.1212], ["C", 0.6667, 0.6667, 0.1212], ["C", 0.8333, 0.0, 0.1212], ["C", 0.6667, 0.1667, 0.1212], ["C", 0.8333, 0.5, 0.1212], ["C", 0.0, 0.8333, 0.1212], ["C", 0.0, 0.3333, 0.1212], ["Si", 0.1667, 0.6667, 0.1615], ["Si", 0.3333, 0.0, 0.1615], ["Si", 0.1667, 0.1667, 0.1615], ["Si", 0.3333, 0.5, 0.1615], ["Si", 0.5, 0.8333, 0.1615], ["Si", 0.5, 0.3333, 0.1615], ["Si", 0.6667, 0.6667, 0.1615], ["Si", 0.8333, 0.0, 0.1615], ["Si", 0.6667, 0.1667, 0.1615], ["Si", 0.8333, 0.5, 0.1615], ["Si", 0.0, 0.8333, 0.1615], ["Si", 0.0, 0.3333, 0.1615], ["C", 1.0, 0.5, 0.1749], ["C", 0.1667, 0.8333, 0.1749], ["C", 0.0, 0.0, 0.1749], ["C", 0.1667, 0.3333, 0.1749], ["C", 0.3333, 0.6667, 0.1749], ["C", 0.3333, 0.1667, 0.1749], ["C", 0.5, 0.5, 0.1749], ["C", 0.6667, 0.8333, 0.1749], ["C", 0.5, 1.0, 0.1749], ["C", 0.6667, 0.3333, 0.1749], ["C", 0.8333, 0.6667, 0.1749], ["C", 0.8333, 0.1667, 0.1749], ["Si", 1.0, 0.5, 0.2154], ["Si", 0.1667, 0.8333, 0.2154], ["Si", 0.0, 0.0, 0.2154], ["Si", 0.1667, 0.3333, 0.2154], ["Si", 0.3333, 0.6667, 0.2154], ["Si", 0.3333, 0.1667, 0.2154], ["Si", 0.5, 0.5, 0.2154], ["Si", 0.6667, 0.8333, 0.2154], ["Si", 0.5, 1.0, 0.2154], ["Si", 0.6667, 0.3333, 0.2154], ["Si", 0.8333, 0.6667, 0.2154], ["Si", 0.8333, 0.1667, 0.2154], ["C", 0.1667, 0.6667, 0.2289], ["C", 0.3333, 0.0, 0.2289], ["C", 0.1667, 0.1667, 0.2289], ["C", 0.3333, 0.5, 0.2289], ["C", 0.5, 0.8333, 0.2289], ["C", 0.5, 0.3333, 0.2289], ["C", 0.6667, 0.6667, 0.2289], ["C", 0.8333, 0.0, 0.2289], ["C", 0.6667, 0.1667, 0.2289], ["C", 0.8333, 0.5, 0.2289], ["C", 0.0, 0.8333, 0.2289], ["C", 0.0, 0.3333, 0.2289], ["H", 0.1667, 0.6667, 0.2518], ["H", 0.3333, 0.0, 0.2518], ["H", 0.1667, 0.1667, 0.2518], ["H", 0.3333, 0.5, 0.2518], ["H", 0.5, 0.8333, 0.2518], ["H", 0.5, 0.3333, 0.2518], ["H", 0.6667, 0.6667, 0.2518], ["H", 0.8333, 0.0, 0.2518], ["H", 0.6667, 0.1667, 0.2518], ["H", 0.8333, 0.5, 0.2518], ["H", 0.0, 0.8333, 0.2518], ["H", 0.0, 0.3333, 0.2518], ["O", 0.5346, 0.3825, 0.6789], ["Zr", 0.741, 0.1761, 0.7145], ["Zr", 0.6256, 0.4852, 0.9368], ["O", 0.3238, 0.1584, 0.9642], ["Pr", 0.5015, 0.1386, 0.6539], ["Pr", 0.1843, 0.7249, 0.8723], ["N", 0.0142, 0.0202, 0.9613], ["Pr", 0.366, 0.8519, 0.7908], ["O", 0.165, 0.8307, 0.9631], ["O", 0.68, 0.3762, 0.7642], ["O", 0.7986, 0.7135, 0.7948], ["Pr", 0.9369, 0.3509, 0.6511], ["N", 0.7012, 0.8564, 0.9625], ["N", 0.6493, 0.3182, 0.9618], ["O", 0.9689, 0.5398, 0.8441], ["N", 0.9889, 0.9942, 0.6274], ["O", 0.811, 0.1, 0.8455], ["O", 0.2582, 0.0191, 0.679], ["N", 0.8206, 0.1432, 0.7522], ["N", 0.6776, 0.3504, 0.6265], ["Pr", 0.2668, 0.1705, 0.7158], ["O", 0.4981, 0.4978, 0.9664], ["O", 0.4338, 0.5692, 0.7895], ["Zr", 0.4402, 0.1704, 0.8461], ["O", 0.3548, 0.8306, 0.8394], ["N", 0.7979, 0.0666, 0.6856], ["O", 0.4833, 0.9792, 0.6192], ["Zr", 0.5219, 0.8111, 0.9402], ["O", 0.2646, 0.2011, 0.8494], ["Pr", 0.4178, 0.0713, 0.9275], ["O", 0.3291, 0.6976, 0.7408], ["O", 0.9322, 0.6832, 0.7344], ["Pr", 0.5836, 0.9108, 0.8652], ["N", 0.4529, 0.1077, 0.8051], ["O", 0.8127, 0.6444, 0.9641], ["O", 0.0127, 0.5341, 0.6206], ["N", 0.2105, 0.3592, 0.7148], ["N", 0.3756, 0.3035, 0.7588], ["Pr", 0.7665, 0.4847, 0.809], ["Zr", 0.3574, 0.5163, 0.7443], ["Zr", 0.6593, 0.5224, 0.6456], ["O", 0.5985, 0.6222, 0.9108], ["N", 0.8521, 0.3827, 0.701], ["Zr", 0.8331, 0.357, 0.9428], ["O", 0.53, 0.1442, 0.7212], ["O", 0.8987, 0.262, 0.9095], ["N", 0.1704, 0.3359, 0.9627], ["O", 0.5404, 0.1137, 0.8767], ["O", 0.8386, 0.1805, 0.9664], ["O", 0.5815, 0.6999, 0.8456], ["Pr", 0.7772, 0.867, 0.7161], ["O", 0.1885, 0.8282, 0.6203], ["O", 0.3403, 0.1643, 0.6221], ["Zr", 0.2032, 0.2105, 0.9373], ["O", 0.6733, 0.9498, 0.9103], ["Zr", 0.0748, 0.4851, 0.8078], ["Pr", 0.183, 0.5126, 0.9324], ["N", 0.1444, 0.4212, 0.7709], ["Zr", 0.0343, 0.2118, 0.7507], ["Pr", 0.0349, 0.8284, 0.6555], ["O", 0.5777, 0.631, 0.7322], ["Pr", 0.9934, 0.8178, 0.9337], ["Zr", 0.7986, 0.953, 0.6474], ["Pr", 0.0583, 0.5498, 0.7272], ["Pr", 0.0291, 0.8547, 0.7699], ["O", 0.1661, 0.686, 0.6824], ["Pr", 0.3373, 0.8809, 0.7106], ["O", 0.3464, 0.6604, 0.9654], ["N", 0.4896, 0.4966, 0.6241], ["Pr", 0.2855, 0.3074, 0.6511], ["O", 0.2853, 0.9723, 0.7549], ["O", 0.1963, 0.8979, 0.9008], ["O", 0.014, 0.0573, 0.9088], ["O", 0.8353, 0.6672, 0.621], ["O", 0.4786, 0.9088, 0.6737], ["N", 0.5917, 0.3816, 0.8451], ["N", 0.7938, 0.7783, 0.673], ["Zr", 0.4819, 0.1923, 0.7651], ["O", 0.3634, 0.716, 0.9014], ["Zr", 0.82, 0.1134, 0.8007], ["Pr", 0.336, 0.7436, 0.6416], ["O", 0.0064, 0.5007, 0.9656], ["Pr", 0.7858, 0.3459, 0.8737], ["Zr", 0.8505, 0.0429, 0.9383], ["Pr", 0.2676, 0.3134, 0.8047], ["O", 0.0299, 0.0198, 0.7337], ["O", 0.8199, 0.1474, 0.6223], ["O", 0.1067, 0.681, 0.7896], ["Zr", 0.618, 0.719, 0.8049], ["O", 0.4437, 0.31, 0.9145], ["O", 0.6333, 0.8236, 0.6206], ["Pr", 0.4516, 0.4792, 0.8774], ["O", 0.2183, 0.3582, 0.9022], ["N", 0.0098, 0.1181, 0.7923], ["N", 0.812, 0.4858, 0.9126], ["N", 0.1603, 0.3767, 0.6252], ["Pr", 0.0469, 0.196, 0.8695], ["O", 0.6254, 0.9085, 0.7979], ["Pr", 0.6887, 0.4896, 0.7216], ["N", 0.5003, 0.9702, 0.9604], ["O", 0.173, 0.424, 0.8365], ["O", 0.8673, 0.3254, 0.8047]]}, "definitions": "The barrier for holes is the channel's valence edge less the insulator's, and that for electrons is the insulator's conduction edge less the channel's. By our own rule, the glass's valence edge passes over one filled level for every 20 anions, which in oxides usually puts it 0.2 to 0.7 eV under the highest, and with nitrogen can put it further. Its conduction edge passes over up to as many empty levels that are spread over fewer than ten atoms.", "run_times": ["r²SCAN and HSE06 on the channel's crystal in our DFT code (8 atoms): 8 s on 16 vCPUs (Intel Xeon).", "melt, quench and vibrations of the glass with PET-MAD, 6 runs (99 atoms): 1,447 to 1,537 s each on 4 vCPUs (AMD EPYC).", "r²SCAN relaxation of the glass in our DFT code, 6 runs (99 atoms): 322 to 1,583 s each on 16 vCPUs (Intel Xeon).", "levels of the glass in our DFT code, once with HSE06 and twice with dielectric-dependent PBE0, 6 runs (99 atoms): 261 to 982 s each on 16 vCPUs (AMD EPYC, Intel Xeon).", "melt and quench of the insulator on the channel with PET-MAD, 10 runs (270 atoms): 1,087 to 1,876 s each on 16 vCPUs (AMD EPYC).", "r²SCAN relaxation of the stack in our DFT code, 10 runs (366 atoms): 332 to 1,128 s each on 16 vCPUs (AMD EPYC, Intel Xeon)."]}